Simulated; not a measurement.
{"formula": "CsMnBr3", "space_group": "R-3m", "property": "effective masses", "method": {"name": "r²SCAN+U+rVV10 without spin–orbit coupling or phonons, as the bare bands' conductivity masses, averaged over each edge's carriers at 300 K", "program": "The DFT code and BoltzTraP2 26.3.1"}, "notes": ["A carrier's mass is the harmonic mean over directions.", "The distance to the next band is the least at one k-point, among the states within 0.1 eV of the edge.", "Spin–orbit coupling splits a degenerate valence top, and can make the holes' density-of-states mass lighter.", "The moments are held in their order, which a real crystal may have lost at 300 K. Another order, even of nearly the same energy, can halve or double a heavy mass.", "Values are capped at 50 mₑ. A heavier mass is only rough, and the interpolation's noise can make it far too light.", "These masses can depend strongly on the U, and with the same U two codes differed by a quarter in one of our tests. Real carriers in such a crystal may hop as small polarons, which are left out.", "The remaining notes are on the crystal's structure and ground state.", "In our tests on five chlorides and bromides, the gap in r²SCAN with a U was up to 1.5 eV too narrow.", "r²SCAN+U+rVV10 can choose the wrong magnetic order, or give one to a crystal that really has none."], "caution": "Some of these results are doubtful; see the notes after them.", "values": {"electron_mass_mₑ": 1.5, "electron_masses_by_direction_mₑ": {"in the ab plane": 1.1, "along c": 5.9}, "electron_density_of_states_mass_mₑ": 1.1, "effective_density_of_conduction_states_at_300_K_per_cm3": 2.9e+19, "distance_to_the_next_conduction_band_of_its_spin_eV": 0.01, "hole_mass_mₑ": 4.6, "hole_masses_by_direction_mₑ": {"in the ab plane": 3.1, "along c": "over 50"}, "hole_density_of_states_mass_mₑ": 8.7, "effective_density_of_valence_states_at_300_K_per_cm3": 6.4e+20, "distance_to_the_next_valence_band_of_its_spin_eV": 0.0}, "structure": {"cell": {"a": 7.599, "c": 28.698}, "sites": [["Cs", "3a", 0, 0, 0], ["Cs", "6c", 0, 0, 0.2217], ["Mn", "3b", 0, 0, 0.5], ["Mn", "6c", 0, 0, 0.3863], ["Br", "9e", 0.5, 0, 0], ["Br", "18h", 0.1628, 0.8372, 0.5565]], "relaxed_in": "r²SCAN+U+rVV10 (U = 1.7 eV on Mn)", "starting_structure": "a calculated one from the Open Quantum Materials Database"}, "ground_state": {"method": "r²SCAN+U+rVV10", "program": "dft", "energy_above_hull_meV_per_atom": 6, "magnetic_order": "antiferromagnetic"}, "notes_on_the_results": {"notes": ["Holes: 3.08 mₑ in the ab plane and 560 along c, with a harmonic mean of 4.61. Their density-of-states mass, with all bands and valleys, is 8.66 mₑ. Two bands of one spin meet at the edge, to within 5 meV.", "The magnetic cell is twice as large as the crystal's primitive cell. That folds the bands, so the next band can be the same one, brought from another wavevector.", "The remaining notes are on the crystal's structure and ground state.", "The crystal lies 6 meV per atom above another structure of this formula, a measured one (COD 1532232) in space group P6_3/mmc."], "on_the_method": {"known_error": "We have no test on magnets or on bands as narrow as its holes', whose masses depend strongly on the functional and the U, and whose real carriers often hop as small polarons."}}, "run_times": {"this_property": ["r²SCAN+U+rVV10 single point with band energies, 7 runs (30 atoms, 49 k-points, spin-polarised): from 17 s (bands at 14 k-points) to 6.7 min (bands at 160 k-points) on 16 vCPUs, summing to 27 min.", "BoltzTraP2, band interpolation and Boltzmann transport (30 atoms, 38 bands, 276 irreducible k-points): 11 s on 4 vCPUs (Intel Xeon).", "Together these used 7.1 vCPU-hours."]}}